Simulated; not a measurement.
{"formula": "Ba4In5Bi6", "space_group": "Cmc2_1", "property": "Bader charges", "method": {"name": "r²SCAN+rVV10, with Bader's analysis of the density", "program": "our DFT code", "known_error": "In our tests on over 100 crystals, our DFT code's and VASP's mean charges of an element differed by 0.01 e in the median, and by about 0.3 e at most, in perchlorates, where our DFT code's match a calculation with all the electrons."}, "notes": ["Sites are numbered by element in the order of the structure's list, and are given only where an element's atoms differ by 0.05 e or more.", "A Bader charge is not an oxidation state: in a salt it's usually smaller, and in an alloy it also counts how the atoms share the space.", "Our own script averages the atoms' charges, and gives any maximum of the density on a bond between two like atoms of a non-metal or metalloid to those atoms.", "Electrons between the atoms, as in an electride, count as an atom's unless the density has a maximum there.", "The values leave out spin–orbit coupling."], "structure": {"cell": {"a": 5.339, "b": 23.28, "c": 17.614}, "sites": [["Ba", "4a", 0, 0.024, 0], ["Ba", "4a", 0, 0.0331, 0.2661], ["Ba", "4a", 0, 0.1709, 0.8064], ["Ba", "4a", 0, 0.1687, 0.4538], ["In", "4a", 0, 0.1541, 0.1255], ["In", "4a", 0, 0.321, 0.1314], ["In", "4a", 0, 0.3408, 0.7793], ["In", "4a", 0, 0.3355, 0.4798], ["In", "4a", 0, 0.4509, 0.1858], ["Bi", "4a", 0, 0.0962, 0.6308], ["Bi", "4a", 0, 0.2257, 0.2647], ["Bi", "4a", 0, 0.2342, 0.995], ["Bi", "4a", 0, 0.414, 0.6277], ["Bi", "4a", 0, 0.429, 0.9027], ["Bi", "4a", 0, 0.4319, 0.364]], "relaxed_in": "r²SCAN+rVV10", "starting_structure": "a calculated one from the Alexandria database"}, "values": {"mean_charges_e": {"Ba": 1.27, "In": 0.07, "Bi": -0.9}, "charges_of_unlike_sites_e": {"In1": 0.16, "In2": 0.08, "In3": 0.08, "In4": 0.02, "In5": 0.0, "Bi1": -0.95, "Bi2": -0.81, "Bi3": -0.8, "Bi4": -0.76, "Bi5": -1.11, "Bi6": -1.01}, "mean_basin_volumes_Å3": {"Ba": 30.8, "In": 31.2, "Bi": 44.7}}, "ground_state": {"method": "r²SCAN+rVV10", "program": "our DFT code", "energy_above_hull_meV_per_atom": 61, "magnetic_order": "none"}, "run_times": {"this_property": ["Our DFT code, r²SCAN+rVV10 single point with Bader charges (30 atoms, 120 k-points): 2.7 min on 16 vCPUs (Intel Xeon)."]}}